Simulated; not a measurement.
{"formula": "Sb4O5Cl2", "space_group": "P2_1/c", "property": "effective masses", "method": {"name": "r²SCAN+rVV10 without spin–orbit coupling or phonons, as the bare bands' conductivity masses, averaged over each edge's carriers at 300 K", "program": "The DFT code and BoltzTraP2 26.3.1", "known_error": "In our tests against HSE06 with spin–orbit coupling, r²SCAN's mean masses were 8% off for the electrons of 12 semiconductors and 13% off for the holes of nine, which were mostly too light."}, "notes": ["The layers lie in the bc plane.", "A carrier's mass is the harmonic mean over directions.", "The distance to the next band is the least at one k-point, among the states within 0.1 eV of the edge.", "Spin–orbit coupling on its heavy atoms can change the masses markedly.", "Coordinates of k are in the reciprocal axes of the conventional cell.", "The remaining notes are on the crystal's structure and ground state.", "The gap in r²SCAN+rVV10 is typically 20 to 30% too narrow, by our tests.", "With spin–orbit coupling a gap in r²SCAN+rVV10 is usually too narrow, so it needn't be nearer the real one than the gap without."], "structure": {"cell": {"a": 6.246, "b": 5.135, "c": 13.42, "beta": 98.51}, "sites": [["Sb", "4e", 0.1874, 0.223, 0.5536], ["Sb", "4e", 0.2074, 0.6143, 0.8001], ["O", "2a", 0, 0, 0], ["O", "4e", 0.0708, 0.0072, 0.4186], ["O", "4e", 0.0728, 0.1632, 0.2098], ["Cl", "4e", 0.4879, 0.2073, 0.885]], "relaxed_in": "r²SCAN+rVV10", "starting_structure": "a measured one from the Crystallography Open Database"}, "values": {"electron_mass_mₑ": 1.3, "electron_masses_by_direction_mₑ": {"at 15° from a": 0.98, "along b": 1.2, "at 15° from the normal to the ab plane": 2.0}, "electron_mass_within_layers_mₑ": 1.4, "electron_density_of_states_mass_mₑ": 2.3, "effective_density_of_conduction_states_at_300_K_per_cm3": 8.8e+19, "conduction_bottom_at": "zone-boundary point k = (0.5, 0, 0)", "distance_to_the_next_conduction_band_eV": 0.0, "hole_mass_mₑ": 0.61, "hole_masses_by_direction_mₑ": {"at 8° from the normal to the bc plane": 0.5, "along b": 0.59, "at 8° from c": 0.81}, "hole_mass_within_layers_mₑ": 0.68, "hole_density_of_states_mass_mₑ": 0.6, "effective_density_of_valence_states_at_300_K_per_cm3": 1.2e+19, "valence_top_at": "Γ", "distance_to_the_next_valence_band_eV": 0.46}, "ground_state": {"method": "r²SCAN+rVV10", "program": "dft", "energy_above_hull_meV_per_atom": 0, "magnetic_order": "none"}, "run_times": {"this_property": ["r²SCAN+rVV10 single point with band energies, 6 runs (22 atoms, 24 k-points): from 14 s (bands at 39 k-points) to 45 s (bands at 320 k-points) on 16 vCPUs (AMD EPYC), summing to 3.1 min.", "BoltzTraP2, band interpolation and Boltzmann transport (22 atoms, 6 bands, 716 irreducible k-points): 19 s on 4 vCPUs (AMD EPYC).", "Together these used 51 vCPU-minutes."]}}